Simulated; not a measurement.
{"formula": "SrAg6Zn2", "space_group": "P4/mmm", "property": "optical response and colour of a metal", "method": {"name": "r²SCAN", "program": "dft", "known_error": "In our tests on 21 metals, its reflectance near 633 nm missed the measured one by 4 percentage points in the median, but by 19 to 28 in copper, TiN and AuAl₂, and in an earlier test by 38 in VN."}, "notes": ["The spectrum is that of independent particles, without local fields or spin–orbit coupling. The free electrons' damping isn't calculated, but taken as 0.1 eV. The transitions between bands are smeared by 0.1 eV, and their lifetimes, which would smooth peaks and dips, are left out.", "A reflectance is a flat surface's at normal incidence, and the colour is that of its mirror reflection in daylight. They and ε are means over polarisations. The film is free-standing and has that mean ε, and the sunlight is AM1.5G. The sphere is far smaller than the wavelength, and a value for a range is a mean over photon energy.", "r²SCAN puts the filled d bands of Ag too high, so any transitions from them begin too low, in a true metal by some tenths of an eV.", "The lowest plasmon is taken as the first energy at which ε₁ rises through zero with an ε₂ under 2, or under 5 if that zero is sharp. The strongest peak of energy loss can lie far higher."], "structure": {"cell": {"a": 4.269, "c": 9.583}, "sites": [["Sr", "1a", 0, 0, 0], ["Ag", "1b", 0, 0, 0.5], ["Ag", "1d", 0.5, 0.5, 0.5], ["Ag", "4i", 0, 0.5, 0.2964], ["Zn", "2h", 0.5, 0.5, 0.1331]], "relaxed_in": "r²SCAN", "starting_structure": "a calculated one from the Alexandria database"}, "values": {"unscreened_plasma_energy_of_free_electrons_eV": 5.49, "least_unscreened_plasma_energy_over_polarisations_eV": 4.89, "polarisation_of_plasmon_and_onset": "across c", "lowest_plasmon_eV": 7.45, "interband_onset_eV": null, "reflectance_percent": {"450 nm": 80, "550 nm": 84, "633 nm": 84, "650 nm": 84}, "permittivity_at_633_nm": {"ε1": -19, "ε2": 8.1}, "interband_ε2": {"0.5 eV": 154, "0.75 eV": 61, "1 eV": 40, "1.25 eV": 21, "1.5 eV": 15, "2 eV": 7.3, "3 eV": 2.3, "5 eV": 4.3}, "plasmonic_quality_−ε1/ε2_at_633_nm": 2.3, "colour_CIELAB": {"L*": 93, "a*": -1, "b*": 3, "C*": 3}, "sunlight_absorbed_by_an_opaque_piece_percent": 17, "daylight_through_a_10_nm_film_percent": 40, "width_of_hyperbolic_range_eV": 0.0, "absorption_of_a_small_sphere_in_water_um2_per_um3": {"400 to 700 nm": 29, "700 to 1350 nm": 2.1}, "mean_interband_ε2_from_800_to_2500_nm": 47}, "ground_state": {"method": "r²SCAN", "program": "dft", "energy_above_hull_meV_per_atom": 46, "magnetic_order": "none"}, "notes_on_the_results": {"notes": ["The free electrons' plasma energy is 5.49 eV (5.8 across c and 4.9 along c). The plasmon is given for light polarised across c, where the crystal conducts best. With the transitions between bands, the lowest plasmon lies at 7.45 eV, where that polarisation's ε₁ rises through zero and ε₂, with the free electrons' part, is 1.8. By axis, the lowest plasmons are: 7.45 eV across c and 7.26 eV (a zero at 3.87 eV is too damped) along c.", "Up to 8 eV, the mean ε₂ of the transitions between bands has a local peak of 4.6 at 4.7 eV. For light polarised across c, the ε₂ of the transitions between bands is already over 1 at 0.3 eV, the lowest energy that is looked at, so no onset is given. A clear window, in which it stays under 1 just above the plasmon, is looked for only where the plasmon lies under 5 eV.", "At 633 nm, depending on the polarisation, it reflects 82% across c and 89% along c, a contrast of 7 points.", "Between 0.5 and 5 eV, a small sphere of it in water absorbs with its most prominent peak at 3.17 eV, where its cross-section for each volume is 146 μm² per μm³ and ε is −3.2 + 1.4i for the polarisation that absorbs most. The sphere's plasmon needs ε₁ near −3.5 and a small ε₂.", "From 3.88 eV to 4.71 eV, ε₁ is negative for one polarisation and positive for another, and that is the widest of several such stretches. But to count as hyperbolic it has to be larger in size than ε₂ in both, and no such range is 0.05 eV wide. Within that stretch it comes nearest at 4.22 eV, where ε is −0.59 + 3.5i across c and 0.64 + 3.8i along c."]}, "run_times": {"this_property": ["r²SCAN single point with independent-particle optics (9 atoms, 384 k-points, 192-point k-mesh for the optics, 135 bands, k·p interpolation between the k-points): 83 s on 4 vCPUs (AMD EPYC)."]}}